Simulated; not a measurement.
{"material": "amorphous Ta₀.₇Si₀.₃O₂.₀₁N₀.₂₂ on GaN", "family": "amorphous insulators on GaN and silicon carbide", "design": {"channel": "GaN", "host": "Ta", "guest": "Si", "share": 0.3, "nitrogen": 0.1}, "what": "one periodic stack of amorphous Ta₀.₇Si₀.₃O₂.₀₁N₀.₂₂ and GaN(0001), with two interfaces", "formula": "Ga120Ta23H18N129O73Si10", "method": "Quenched from the melt with the learned potential PET-MAD, and partly relaxed in r²SCAN with the channel's inner planes held. The barriers use this stack's line-up, HSE06 edges for the channel, and dielectric-dependent PBE0 edges for the vibrating glass. The channel is two mirrored halves, whose backs are capped with hydrogen and face each other across a gap.", "check_against_measurements": {"summary": "Barriers for holes were compared with 18 photoemission values from three groups, mostly of simple oxides on GaN. A change of insulator within one group's values was 0.63 eV off, against 1.03 eV for predicting no change, but among the metal oxides alone it was hardly better than predicting no change. Barriers for electrons failed the same check (1.6 eV off, no better than no change), and oxynitrides, the interface's own dipole and the other properties are unchecked.", "properties": {"barrier for holes": {"bar": "missed, with an error in a change of 0.63 eV, where 0.5 was allowed and predicting no change gives 1.03", "least_change_taken_as_resolved": "0.65 eV"}}, "failed": {"barrier for electrons": "an error in a change of 1.63 eV, against a bar of 0.50 and 1.60 for predicting no change"}}, "known_limit": "Against 12 measured cases on GaN and SiC, ten of this method's conduction edges were within about 0.8 eV, as often high as low. MgO's was about 3 eV too low, and that of an oxide of Al and Ti 1.5 eV too high. So a change in the barrier for electrons between insulators was no better than predicting none.", "caveats": ["By our own rule, a cell is partly crystallised if its cations' strongest Bragg peak is over half a perfect crystal's. Glassy ones have 0.15 to 0.4 of it, and some lie between.", "The hybrid's gaps of these glasses can miss those of real films by about 2 eV either way. Silica's is 9.9 eV against a measured 8.9 (Afanas'ev and Stesmans, 2000), and MgO's barriers on GaN are 2.3 eV for holes and 0.1 for electrons, against a measured 1.2 and 2.8 (Supardan and colleagues, 2019)."], "against_photoemission": "This very pair wasn't compared. In the check's Ta₂O₅ on GaN, the insulator's conduction edge over the channel's valence edge is 0.78 eV above one group's measured value, and the barrier for holes is 0.44 eV above one group's measured value. Nitrogen moves the valence edge, and this design may miss by another amount.", "quench_ps": 13.8, "partly_crystallised": false, "strongest_bragg_peak_of_the_cations": 0.277, "barriers_ev": {"electrons": 1.534, "holes": 0.88}, "r2scan_gap_at_one_k_point_ev": 1.864, "largest_force_left_ev_angstrom": 0.121, "structure_from_learned_potential": {"lattice_angstrom": [[9.567, 5.524, 0.0], [-9.567, 5.524, 0.0], [0.0, 0.0, 46.845]], "sites_fractional": [["Ga", 0.9969, 0.5002, 0.5973], ["Ga", 0.1618, 0.8344, 0.5995], ["Ga", 0.9945, 0.9984, 0.596], ["Ga", 0.16, 0.3268, 0.6009], ["Ga", 0.3247, 0.6667, 0.6016], ["Ga", 0.3301, 0.166, 0.5958], ["Ga", 0.4937, 0.499, 0.5992], ["Ga", 0.6635, 0.8304, 0.6012], ["Ga", 0.495, 0.9983, 0.5975], ["Ga", 0.6604, 0.3348, 0.5984], ["Ga", 0.8293, 0.6669, 0.5971], ["Ga", 0.824, 0.1623, 0.5992], ["N", 0.1625, 0.6685, 0.5855], ["N", 0.3288, 0.9981, 0.5843], ["N", 0.1626, 0.1655, 0.5842], ["N", 0.3237, 0.4988, 0.5871], ["N", 0.4946, 0.8294, 0.5865], ["N", 0.4955, 0.3336, 0.5846], ["N", 0.6603, 0.6648, 0.5854], ["N", 0.8282, 0.9989, 0.5852], ["N", 0.6598, 0.1664, 0.5846], ["N", 0.8291, 0.4998, 0.5845], ["N", 0.9971, 0.8338, 0.5836], ["N", 0.9955, 0.329, 0.5859], ["Ga", 0.1669, 0.6674, 0.5438], ["Ga", 0.3325, 0.9991, 0.543], ["Ga", 0.1661, 0.1671, 0.5429], ["Ga", 0.3315, 0.5, 0.5446], ["Ga", 0.4992, 0.832, 0.5444], ["Ga", 0.5001, 0.3339, 0.5431], ["Ga", 0.6656, 0.6668, 0.5438], ["Ga", 0.832, 0.9997, 0.5435], ["Ga", 0.6659, 0.1668, 0.5433], ["Ga", 0.8329, 0.5, 0.5432], ["Ga", 0.0004, 0.8334, 0.5428], ["Ga", 0.9998, 0.3322, 0.544], ["N", 0.0, 0.5, 0.5298], ["N", 0.1667, 0.8333, 0.5298], ["N", 0.0, 0.0, 0.5298], ["N", 0.1667, 0.3333, 0.5298], ["N", 0.3333, 0.6667, 0.5298], ["N", 0.3333, 0.1667, 0.5298], ["N", 0.5, 0.5, 0.5298], ["N", 0.6667, 0.8333, 0.5298], ["N", 0.5, 0.0, 0.5298], ["N", 0.6667, 0.3333, 0.5298], ["N", 0.8333, 0.6667, 0.5298], ["N", 0.8333, 0.1667, 0.5298], ["Ga", 0.0, 0.5, 0.4881], ["Ga", 0.1667, 0.8333, 0.4881], ["Ga", 0.0, 0.0, 0.4881], ["Ga", 0.1667, 0.3333, 0.4881], ["Ga", 0.3333, 0.6667, 0.4881], ["Ga", 0.3333, 0.1667, 0.4881], ["Ga", 0.5, 0.5, 0.4881], ["Ga", 0.6667, 0.8333, 0.4881], ["Ga", 0.5, 0.0, 0.4881], ["Ga", 0.6667, 0.3333, 0.4881], ["Ga", 0.8333, 0.6667, 0.4881], ["Ga", 0.8333, 0.1667, 0.4881], ["N", 0.1667, 0.6667, 0.4744], ["N", 0.3333, 1.0, 0.4744], ["N", 0.1667, 0.1667, 0.4744], ["N", 0.3333, 0.5, 0.4744], ["N", 0.5, 0.8333, 0.4744], ["N", 0.5, 0.3333, 0.4744], ["N", 0.6667, 0.6667, 0.4744], ["N", 0.8333, 1.0, 0.4744], ["N", 0.6667, 0.1667, 0.4744], ["N", 0.8333, 0.5, 0.4744], ["N", 0.0, 0.8333, 0.4744], ["N", 1.0, 0.3333, 0.4744], ["Ga", 0.1667, 0.6667, 0.4326], ["Ga", 0.3333, 1.0, 0.4326], ["Ga", 0.1667, 0.1667, 0.4326], ["Ga", 0.3333, 0.5, 0.4326], ["Ga", 0.5, 0.8333, 0.4326], ["Ga", 0.5, 0.3333, 0.4326], ["Ga", 0.6667, 0.6667, 0.4326], ["Ga", 0.8333, 1.0, 0.4326], ["Ga", 0.6667, 0.1667, 0.4326], ["Ga", 0.8333, 0.5, 0.4326], ["Ga", 0.0, 0.8333, 0.4326], ["Ga", 1.0, 0.3333, 0.4326], ["N", 0.0, 0.5, 0.419], ["N", 0.1667, 0.8333, 0.419], ["N", 0.0, 0.0, 0.419], ["N", 0.1667, 0.3333, 0.419], ["N", 0.3333, 0.6667, 0.419], ["N", 0.3333, 0.1667, 0.419], ["N", 0.5, 0.5, 0.419], ["N", 0.6667, 0.8333, 0.419], ["N", 0.5, 0.0, 0.419], ["N", 0.6667, 0.3333, 0.419], ["N", 0.8333, 0.6667, 0.419], ["N", 0.8333, 0.1667, 0.419], ["Ga", 0.0, 0.5, 0.3772], ["Ga", 0.1667, 0.8333, 0.3772], ["Ga", 0.0, 0.0, 0.3772], ["Ga", 0.1667, 0.3333, 0.3772], ["Ga", 0.3333, 0.6667, 0.3772], ["Ga", 0.3333, 0.1667, 0.3772], ["Ga", 0.5, 0.5, 0.3772], ["Ga", 0.6667, 0.8333, 0.3772], ["Ga", 0.5, 0.0, 0.3772], ["Ga", 0.6667, 0.3333, 0.3772], ["Ga", 0.8333, 0.6667, 0.3772], ["Ga", 0.8333, 0.1667, 0.3772], ["N", 0.1667, 0.6667, 0.3635], ["N", 0.3333, 1.0, 0.3635], ["N", 0.1667, 0.1667, 0.3635], ["N", 0.3333, 0.5, 0.3635], ["N", 0.5, 0.8333, 0.3635], ["N", 0.5, 0.3333, 0.3635], ["N", 0.6667, 0.6667, 0.3635], ["N", 0.8333, 1.0, 0.3635], ["N", 0.6667, 0.1667, 0.3635], ["N", 0.8333, 0.5, 0.3635], ["N", 0.0, 0.8333, 0.3635], ["N", 1.0, 0.3333, 0.3635], ["H", 0.3333, 1.0, 0.3417], ["H", 0.1667, 0.1667, 0.3417], ["H", 0.3333, 0.5, 0.3417], ["H", 0.5, 0.8333, 0.3417], ["H", 0.6667, 0.6667, 0.3417], ["H", 0.6667, 0.1667, 0.3417], ["H", 0.8333, 0.5, 0.3417], ["H", 0.0, 0.8333, 0.3417], ["H", 1.0, 0.3333, 0.3417], ["Ga", 0.0056, 0.5049, 0.0026], ["Ga", 0.1695, 0.8389, 0.9991], ["Ga", 0.0051, 0.0025, 0.9989], ["Ga", 0.1678, 0.3332, 0.0003], ["Ga", 0.3333, 0.6697, 0.0013], ["Ga", 0.3422, 0.1723, 0.0007], ["Ga", 0.5037, 0.5007, 0.9997], ["Ga", 0.6659, 0.8339, 0.0005], ["Ga", 0.5076, 0.0051, 0.9995], ["Ga", 0.6786, 0.3355, 0.0016], ["Ga", 0.8351, 0.6681, 0.0021], ["Ga", 0.838, 0.1643, 0.9995], ["N", 0.1681, 0.6724, 0.015], ["N", 0.3386, 0.0031, 0.0129], ["N", 0.1724, 0.168, 0.0136], ["N", 0.3358, 0.5011, 0.013], ["N", 0.5007, 0.8362, 0.0139], ["N", 0.5104, 0.3382, 0.0135], ["N", 0.6673, 0.668, 0.014], ["N", 0.8367, 0.9974, 0.0133], ["N", 0.674, 0.1681, 0.0146], ["N", 0.8394, 0.5035, 0.0156], ["N", 0.0028, 0.8364, 0.0135], ["N", 0.0011, 0.3353, 0.0137], ["Ga", 0.1668, 0.6679, 0.056], ["Ga", 0.3342, 0.0001, 0.055], ["Ga", 0.1672, 0.1664, 0.0553], ["Ga", 0.3336, 0.4999, 0.0551], ["Ga", 0.5002, 0.8342, 0.0555], ["Ga", 0.5016, 0.3343, 0.0554], ["Ga", 0.6665, 0.6668, 0.0555], ["Ga", 0.8341, 0.9995, 0.0551], ["Ga", 0.6677, 0.1666, 0.0557], ["Ga", 0.8341, 0.5003, 0.0565], ["Ga", 0.001, 0.8343, 0.0552], ["Ga", 0.9996, 0.3331, 0.0555], ["N", 0.0, 0.5, 0.0691], ["N", 0.1667, 0.8333, 0.0691], ["N", 0.0, 0.0, 0.0691], ["N", 0.1667, 0.3333, 0.0691], ["N", 0.3333, 0.6667, 0.0691], ["N", 0.3333, 0.1667, 0.0691], ["N", 0.5, 0.5, 0.0691], ["N", 0.6667, 0.8333, 0.0691], ["N", 0.5, 0.0, 0.0691], ["N", 0.6667, 0.3333, 0.0691], ["N", 0.8333, 0.6667, 0.0691], ["N", 0.8333, 0.1667, 0.0691], ["Ga", 0.0, 0.5, 0.1109], ["Ga", 0.1667, 0.8333, 0.1109], ["Ga", 0.0, 0.0, 0.1109], ["Ga", 0.1667, 0.3333, 0.1109], ["Ga", 0.3333, 0.6667, 0.1109], ["Ga", 0.3333, 0.1667, 0.1109], ["Ga", 0.5, 0.5, 0.1109], ["Ga", 0.6667, 0.8333, 0.1109], ["Ga", 0.5, 0.0, 0.1109], ["Ga", 0.6667, 0.3333, 0.1109], ["Ga", 0.8333, 0.6667, 0.1109], ["Ga", 0.8333, 0.1667, 0.1109], ["N", 0.1667, 0.6667, 0.1245], ["N", 0.3333, 1.0, 0.1245], ["N", 0.1667, 0.1667, 0.1245], ["N", 0.3333, 0.5, 0.1245], ["N", 0.5, 0.8333, 0.1245], ["N", 0.5, 0.3333, 0.1245], ["N", 0.6667, 0.6667, 0.1245], ["N", 0.8333, 1.0, 0.1245], ["N", 0.6667, 0.1667, 0.1245], ["N", 0.8333, 0.5, 0.1245], ["N", 0.0, 0.8333, 0.1245], ["N", 1.0, 0.3333, 0.1245], ["Ga", 0.1667, 0.6667, 0.1663], ["Ga", 0.3333, 1.0, 0.1663], ["Ga", 0.1667, 0.1667, 0.1663], ["Ga", 0.3333, 0.5, 0.1663], ["Ga", 0.5, 0.8333, 0.1663], ["Ga", 0.5, 0.3333, 0.1663], ["Ga", 0.6667, 0.6667, 0.1663], ["Ga", 0.8333, 1.0, 0.1663], ["Ga", 0.6667, 0.1667, 0.1663], ["Ga", 0.8333, 0.5, 0.1663], ["Ga", 0.0, 0.8333, 0.1663], ["Ga", 1.0, 0.3333, 0.1663], ["N", 0.0, 0.5, 0.18], ["N", 0.1667, 0.8333, 0.18], ["N", 0.0, 0.0, 0.18], ["N", 0.1667, 0.3333, 0.18], ["N", 0.3333, 0.6667, 0.18], ["N", 0.3333, 0.1667, 0.18], ["N", 0.5, 0.5, 0.18], ["N", 0.6667, 0.8333, 0.18], ["N", 0.5, 0.0, 0.18], ["N", 0.6667, 0.3333, 0.18], ["N", 0.8333, 0.6667, 0.18], ["N", 0.8333, 0.1667, 0.18], ["Ga", 0.0, 0.5, 0.2218], ["Ga", 0.1667, 0.8333, 0.2218], ["Ga", 0.0, 0.0, 0.2218], ["Ga", 0.1667, 0.3333, 0.2218], ["Ga", 0.3333, 0.6667, 0.2218], ["Ga", 0.3333, 0.1667, 0.2218], ["Ga", 0.5, 0.5, 0.2218], ["Ga", 0.6667, 0.8333, 0.2218], ["Ga", 0.5, 0.0, 0.2218], ["Ga", 0.6667, 0.3333, 0.2218], ["Ga", 0.8333, 0.6667, 0.2218], ["Ga", 0.8333, 0.1667, 0.2218], ["N", 0.1667, 0.6667, 0.2354], ["N", 0.3333, 1.0, 0.2354], ["N", 0.1667, 0.1667, 0.2354], ["N", 0.3333, 0.5, 0.2354], ["N", 0.5, 0.8333, 0.2354], ["N", 0.5, 0.3333, 0.2354], ["N", 0.6667, 0.6667, 0.2354], ["N", 0.8333, 1.0, 0.2354], ["N", 0.6667, 0.1667, 0.2354], ["N", 0.8333, 0.5, 0.2354], ["N", 0.0, 0.8333, 0.2354], ["N", 1.0, 0.3333, 0.2354], ["H", 0.3333, 1.0, 0.2572], ["H", 0.1667, 0.1667, 0.2572], ["H", 0.3333, 0.5, 0.2572], ["H", 0.5, 0.8333, 0.2572], ["H", 0.6667, 0.6667, 0.2572], ["H", 0.6667, 0.1667, 0.2572], ["H", 0.8333, 0.5, 0.2572], ["H", 0.0, 0.8333, 0.2572], ["H", 1.0, 0.3333, 0.2572], ["O", 0.506, 0.8789, 0.6848], ["O", 0.0535, 0.3936, 0.8268], ["Ta", 0.6918, 0.99, 0.6645], ["O", 0.0709, 0.8132, 0.8105], ["Ta", 0.5596, 0.6571, 0.9363], ["O", 0.6374, 0.745, 0.7222], ["N", 0.9037, 0.0354, 0.9038], ["Si", 0.5446, 0.2753, 0.7573], ["O", 0.8578, 0.705, 0.6351], ["O", 0.7151, 0.3654, 0.7589], ["O", 0.32, 0.0394, 0.9131], ["O", 0.3946, 0.5636, 0.7405], ["O", 0.0253, 0.0053, 0.9591], ["O", 0.4696, 0.4685, 0.6367], ["Ta", 0.4901, 0.0147, 0.7178], ["O", 0.9321, 0.5519, 0.8352], ["O", 0.7224, 0.9004, 0.8668], ["N", 0.1521, 0.8554, 0.64], ["O", 0.1564, 0.3653, 0.9074], ["Si", 0.8557, 0.9381, 0.758], ["Ta", 0.9119, 0.2002, 0.714], ["O", 0.5889, 0.2444, 0.9205], ["N", 0.1681, 0.8368, 0.9577], ["O", 0.8378, 0.1336, 0.9607], ["Ta", 0.8991, 0.5085, 0.7472], ["O", 0.7762, 0.6541, 0.8665], ["Si", 0.1778, 0.6926, 0.9481], ["O", 0.5023, 0.5011, 0.9595], ["O", 0.303, 0.1472, 0.6362], ["Ta", 0.7629, 0.7032, 0.7068], ["O", 0.3809, 0.2004, 0.962], ["O", 0.8329, 0.5203, 0.9165], ["O", 0.2253, 0.1399, 0.8077], ["O", 0.9079, 0.8625, 0.7349], ["Ta", 0.1158, 0.8688, 0.7146], ["O", 0.0158, 0.5542, 0.9598], ["Ta", 0.6968, 0.165, 0.9357], ["O", 0.0485, 0.6947, 0.733], ["O", 0.7571, 0.3563, 0.9636], ["Ta", 0.2556, 0.5351, 0.8144], ["N", 0.7835, 0.1606, 0.6391], ["O", 0.8594, 0.05, 0.6865], ["O", 0.4606, 0.1226, 0.6888], ["Ta", 0.7018, 0.4892, 0.8875], ["O", 0.984, 0.9455, 0.851], ["Si", 0.3183, 0.2878, 0.7886], ["O", 0.8634, 0.3306, 0.6919], ["O", 0.5094, 0.4078, 0.8997], ["Ta", 0.3301, 0.6985, 0.6795], ["O", 0.1921, 0.6738, 0.9144], ["Ta", 0.4038, 0.2277, 0.9233], ["O", 0.6414, 0.5693, 0.6805], ["Ta", 0.9186, 0.3832, 0.8525], ["O", 0.4749, 0.3106, 0.7307], ["O", 0.7014, 0.841, 0.7716], ["O", 0.9821, 0.4753, 0.6363], ["Ta", 0.5121, 0.7368, 0.7578], ["O", 0.1963, 0.1676, 0.9212], ["O", 0.4497, 0.8489, 0.7423], ["Si", 0.1606, 0.1412, 0.6509], ["O", 0.2902, 0.6736, 0.6409], ["O", 0.4156, 0.6307, 0.9117], ["Ta", 0.1943, 0.4398, 0.7393], ["O", 0.1954, 0.6744, 0.8155], ["O", 0.2935, 0.6666, 0.9633], ["O", 0.8695, 0.082, 0.7468], ["N", 0.1059, 0.2689, 0.7125], ["N", 0.68, 0.8594, 0.6403], ["Ta", 0.0622, 0.9734, 0.8155], ["Ta", 0.2314, 0.5439, 0.894], ["O", 0.6201, 0.8003, 0.9619], ["O", 0.56, 0.0494, 0.9619], ["O", 0.016, 0.9924, 0.6381], ["O", 0.6768, 0.0951, 0.7111], ["O", 0.8337, 0.1834, 0.8614], ["O", 0.8922, 0.2752, 0.9196], ["O", 0.9601, 0.5798, 0.7827], ["Si", 0.993, 0.8312, 0.6489], ["O", 0.9551, 0.8097, 0.6839], ["Si", 0.8522, 0.5159, 0.9505], ["O", 0.1794, 0.0811, 0.6818], ["Si", 0.0427, 0.6526, 0.8122], ["N", 0.2472, 0.295, 0.7566], ["O", 0.9504, 0.9754, 0.7873], ["Ta", 0.8505, 0.8512, 0.8844], ["N", 0.2207, 0.0338, 0.7347], ["O", 0.7153, 0.7108, 0.9133], ["O", 0.368, 0.3504, 0.6865], ["O", 0.3218, 0.4041, 0.8101], ["Si", 0.4763, 0.4917, 0.6702], ["Ta", 0.0139, 0.2055, 0.9314], ["O", 0.6573, 0.0398, 0.9048], ["O", 0.1718, 0.4864, 0.7762], ["Ta", 0.1341, 0.9642, 0.9326], ["Ta", 0.3293, 0.0015, 0.6597], ["O", 0.7305, 0.3706, 0.865], ["O", 0.9734, 0.3887, 0.7396], ["N", 0.2666, 0.8611, 0.6933], ["O", 0.4638, 0.9959, 0.637], ["O", 0.294, 0.5625, 0.8561], ["O", 0.4274, 0.6791, 0.7939], ["O", 0.5068, 0.1141, 0.7519], ["O", 0.1416, 0.2665, 0.6394], ["O", 0.6755, 0.353, 0.6379], ["Ta", 0.2791, 0.2218, 0.7199], ["Ta", 0.823, 0.3381, 0.6537], ["O", 0.4338, 0.6094, 0.6783], ["O", 0.1232, 0.302, 0.9629], ["O", 0.0091, 0.8531, 0.9052], ["O", 0.4701, 0.2959, 0.7855], ["O", 0.0361, 0.4802, 0.8807], ["Si", 0.7801, 0.0523, 0.8833], ["O", 0.7842, 0.5745, 0.7274], ["O", 0.8159, 0.6267, 0.964], ["O", 0.2085, 0.5719, 0.7073]]}, "structure_after_r2scan": {"lattice_angstrom": [[9.567, 5.524, 0.0], [-9.567, 5.524, 0.0], [0.0, 0.0, 46.845]], "sites_fractional": [["Ga", 0.9966, 0.4963, 0.5979], ["Ga", 0.1614, 0.831, 0.5992], ["Ga", 0.9946, 0.9951, 0.5961], ["Ga", 0.1606, 0.3232, 0.6013], ["Ga", 0.3244, 0.6625, 0.6014], ["Ga", 0.3304, 0.163, 0.5962], ["Ga", 0.4935, 0.4954, 0.5991], ["Ga", 0.6627, 0.8272, 0.6009], ["Ga", 0.4952, 0.9955, 0.5975], ["Ga", 0.6607, 0.3315, 0.5985], ["Ga", 0.8289, 0.6633, 0.5967], ["Ga", 0.8244, 0.16, 0.5996], ["N", 0.1619, 0.6646, 0.5856], ["N", 0.329, 0.9955, 0.5843], ["N", 0.1629, 0.1623, 0.5843], ["N", 0.3236, 0.4953, 0.587], ["N", 0.4939, 0.8264, 0.5863], ["N", 0.4957, 0.3303, 0.5846], ["N", 0.6599, 0.6616, 0.5853], ["N", 0.8284, 0.9966, 0.5854], ["N", 0.6603, 0.1637, 0.5847], ["N", 0.8295, 0.4964, 0.5846], ["N", 0.997, 0.8312, 0.5835], ["N", 0.9962, 0.3262, 0.5862], ["Ga", 0.1667, 0.6668, 0.5439], ["Ga", 0.3327, 0.999, 0.5431], ["Ga", 0.1662, 0.1669, 0.543], ["Ga", 0.3313, 0.4995, 0.5446], ["Ga", 0.499, 0.8317, 0.5443], ["Ga", 0.5002, 0.3335, 0.5432], ["Ga", 0.6655, 0.6664, 0.5437], ["Ga", 0.8321, 0.9997, 0.5437], ["Ga", 0.666, 0.1665, 0.5434], ["Ga", 0.833, 0.4995, 0.5433], ["Ga", 0.0004, 0.8332, 0.5427], ["Ga", 0.9999, 0.3318, 0.5442], ["N", 0.0, 0.5, 0.5298], ["N", 0.1667, 0.8333, 0.5298], ["N", 0.0, 0.0, 0.5298], ["N", 0.1667, 0.3333, 0.5298], ["N", 0.3333, 0.6667, 0.5298], ["N", 0.3333, 0.1667, 0.5298], ["N", 0.5, 0.5, 0.5298], ["N", 0.6667, 0.8333, 0.5298], ["N", 0.5, 0.0, 0.5298], ["N", 0.6667, 0.3333, 0.5298], ["N", 0.8333, 0.6667, 0.5298], ["N", 0.8333, 0.1667, 0.5298], ["Ga", 0.0, 0.5, 0.4881], ["Ga", 0.1667, 0.8333, 0.4881], ["Ga", 0.0, 0.0, 0.4881], ["Ga", 0.1667, 0.3333, 0.4881], ["Ga", 0.3333, 0.6667, 0.4881], ["Ga", 0.3333, 0.1667, 0.4881], ["Ga", 0.5, 0.5, 0.4881], ["Ga", 0.6667, 0.8333, 0.4881], ["Ga", 0.5, 0.0, 0.4881], ["Ga", 0.6667, 0.3333, 0.4881], ["Ga", 0.8333, 0.6667, 0.4881], ["Ga", 0.8333, 0.1667, 0.4881], ["N", 0.1667, 0.6667, 0.4744], ["N", 0.3333, 1.0, 0.4744], ["N", 0.1667, 0.1667, 0.4744], ["N", 0.3333, 0.5, 0.4744], ["N", 0.5, 0.8333, 0.4744], ["N", 0.5, 0.3333, 0.4744], ["N", 0.6667, 0.6667, 0.4744], ["N", 0.8333, 1.0, 0.4744], ["N", 0.6667, 0.1667, 0.4744], ["N", 0.8333, 0.5, 0.4744], ["N", 0.0, 0.8333, 0.4744], ["N", 1.0, 0.3333, 0.4744], ["Ga", 0.1667, 0.6667, 0.4326], ["Ga", 0.3333, 1.0, 0.4326], ["Ga", 0.1667, 0.1667, 0.4326], ["Ga", 0.3333, 0.5, 0.4326], ["Ga", 0.5, 0.8333, 0.4326], ["Ga", 0.5, 0.3333, 0.4326], ["Ga", 0.6667, 0.6667, 0.4326], ["Ga", 0.8333, 1.0, 0.4326], ["Ga", 0.6667, 0.1667, 0.4326], ["Ga", 0.8333, 0.5, 0.4326], ["Ga", 0.0, 0.8333, 0.4326], ["Ga", 1.0, 0.3333, 0.4326], ["N", 0.0, 0.5, 0.419], ["N", 0.1667, 0.8333, 0.419], ["N", 0.0, 0.0, 0.419], ["N", 0.1667, 0.3333, 0.419], ["N", 0.3333, 0.6667, 0.419], ["N", 0.3333, 0.1667, 0.419], ["N", 0.5, 0.5, 0.419], ["N", 0.6667, 0.8333, 0.419], ["N", 0.5, 0.0, 0.419], ["N", 0.6667, 0.3333, 0.419], ["N", 0.8333, 0.6667, 0.419], ["N", 0.8333, 0.1667, 0.419], ["Ga", 0.0, 0.5, 0.3772], ["Ga", 0.1667, 0.8333, 0.3772], ["Ga", 0.0, 0.0, 0.3772], ["Ga", 0.1667, 0.3333, 0.3772], ["Ga", 0.3333, 0.6667, 0.3772], ["Ga", 0.3333, 0.1667, 0.3772], ["Ga", 0.5, 0.5, 0.3772], ["Ga", 0.6667, 0.8333, 0.3772], ["Ga", 0.5, 0.0, 0.3772], ["Ga", 0.6667, 0.3333, 0.3772], ["Ga", 0.8333, 0.6667, 0.3772], ["Ga", 0.8333, 0.1667, 0.3772], ["N", 0.1667, 0.6667, 0.3635], ["N", 0.3333, 1.0, 0.3635], ["N", 0.1667, 0.1667, 0.3635], ["N", 0.3333, 0.5, 0.3635], ["N", 0.5, 0.8333, 0.3635], ["N", 0.5, 0.3333, 0.3635], ["N", 0.6667, 0.6667, 0.3635], ["N", 0.8333, 1.0, 0.3635], ["N", 0.6667, 0.1667, 0.3635], ["N", 0.8333, 0.5, 0.3635], ["N", 0.0, 0.8333, 0.3635], ["N", 1.0, 0.3333, 0.3635], ["H", 0.3333, 1.0, 0.3417], ["H", 0.1667, 0.1667, 0.3417], ["H", 0.3333, 0.5, 0.3417], ["H", 0.5, 0.8333, 0.3417], ["H", 0.6667, 0.6667, 0.3417], ["H", 0.6667, 0.1667, 0.3417], ["H", 0.8333, 0.5, 0.3417], ["H", 0.0, 0.8333, 0.3417], ["H", 1.0, 0.3333, 0.3417], ["Ga", 0.0071, 0.5064, 0.0026], ["Ga", 0.1709, 0.8401, 0.9988], ["Ga", 0.0073, 0.0031, 0.9992], ["Ga", 0.1687, 0.3338, 0.9997], ["Ga", 0.335, 0.6715, 0.0011], ["Ga", 0.3447, 0.1755, 0.0002], ["Ga", 0.5058, 0.5041, 0.9994], ["Ga", 0.6672, 0.8372, 0.0006], ["Ga", 0.5089, 0.0074, 0.9989], ["Ga", 0.6796, 0.3375, 0.0014], ["Ga", 0.8373, 0.6699, 0.002], ["Ga", 0.8395, 0.1668, 0.9991], ["N", 0.1699, 0.6737, 0.0148], ["N", 0.3403, 0.0057, 0.0126], ["N", 0.1745, 0.1698, 0.0135], ["N", 0.3367, 0.5022, 0.0128], ["N", 0.5015, 0.8388, 0.014], ["N", 0.5124, 0.3417, 0.0135], ["N", 0.6697, 0.6711, 0.0138], ["N", 0.839, 0.0004, 0.0132], ["N", 0.6753, 0.1701, 0.0143], ["N", 0.8409, 0.5048, 0.0156], ["N", 0.0048, 0.8373, 0.0138], ["N", 0.0028, 0.3368, 0.0135], ["Ga", 0.167, 0.6682, 0.0559], ["Ga", 0.3345, 0.0005, 0.0547], ["Ga", 0.1676, 0.1668, 0.0551], ["Ga", 0.3336, 0.5, 0.0549], ["Ga", 0.5001, 0.8347, 0.0554], ["Ga", 0.5019, 0.3348, 0.0553], ["Ga", 0.6667, 0.6672, 0.0554], ["Ga", 0.8344, 0.0, 0.055], ["Ga", 0.6678, 0.1667, 0.0554], ["Ga", 0.8341, 0.5004, 0.0564], ["Ga", 0.0012, 0.8343, 0.0553], ["Ga", 0.9998, 0.3333, 0.0553], ["N", 0.0, 0.5, 0.0691], ["N", 0.1667, 0.8333, 0.0691], ["N", 0.0, 0.0, 0.0691], ["N", 0.1667, 0.3333, 0.0691], ["N", 0.3333, 0.6667, 0.0691], ["N", 0.3333, 0.1667, 0.0691], ["N", 0.5, 0.5, 0.0691], ["N", 0.6667, 0.8333, 0.0691], ["N", 0.5, 0.0, 0.0691], ["N", 0.6667, 0.3333, 0.0691], ["N", 0.8333, 0.6667, 0.0691], ["N", 0.8333, 0.1667, 0.0691], ["Ga", 0.0, 0.5, 0.1109], ["Ga", 0.1667, 0.8333, 0.1109], ["Ga", 0.0, 0.0, 0.1109], ["Ga", 0.1667, 0.3333, 0.1109], ["Ga", 0.3333, 0.6667, 0.1109], ["Ga", 0.3333, 0.1667, 0.1109], ["Ga", 0.5, 0.5, 0.1109], ["Ga", 0.6667, 0.8333, 0.1109], ["Ga", 0.5, 0.0, 0.1109], ["Ga", 0.6667, 0.3333, 0.1109], ["Ga", 0.8333, 0.6667, 0.1109], ["Ga", 0.8333, 0.1667, 0.1109], ["N", 0.1667, 0.6667, 0.1245], ["N", 0.3333, 1.0, 0.1245], ["N", 0.1667, 0.1667, 0.1245], ["N", 0.3333, 0.5, 0.1245], ["N", 0.5, 0.8333, 0.1245], ["N", 0.5, 0.3333, 0.1245], ["N", 0.6667, 0.6667, 0.1245], ["N", 0.8333, 1.0, 0.1245], ["N", 0.6667, 0.1667, 0.1245], ["N", 0.8333, 0.5, 0.1245], ["N", 0.0, 0.8333, 0.1245], ["N", 1.0, 0.3333, 0.1245], ["Ga", 0.1667, 0.6667, 0.1663], ["Ga", 0.3333, 1.0, 0.1663], ["Ga", 0.1667, 0.1667, 0.1663], ["Ga", 0.3333, 0.5, 0.1663], ["Ga", 0.5, 0.8333, 0.1663], ["Ga", 0.5, 0.3333, 0.1663], ["Ga", 0.6667, 0.6667, 0.1663], ["Ga", 0.8333, 1.0, 0.1663], ["Ga", 0.6667, 0.1667, 0.1663], ["Ga", 0.8333, 0.5, 0.1663], ["Ga", 0.0, 0.8333, 0.1663], ["Ga", 1.0, 0.3333, 0.1663], ["N", 0.0, 0.5, 0.18], ["N", 0.1667, 0.8333, 0.18], ["N", 0.0, 0.0, 0.18], ["N", 0.1667, 0.3333, 0.18], ["N", 0.3333, 0.6667, 0.18], ["N", 0.3333, 0.1667, 0.18], ["N", 0.5, 0.5, 0.18], ["N", 0.6667, 0.8333, 0.18], ["N", 0.5, 0.0, 0.18], ["N", 0.6667, 0.3333, 0.18], ["N", 0.8333, 0.6667, 0.18], ["N", 0.8333, 0.1667, 0.18], ["Ga", 0.0, 0.5, 0.2218], ["Ga", 0.1667, 0.8333, 0.2218], ["Ga", 0.0, 0.0, 0.2218], ["Ga", 0.1667, 0.3333, 0.2218], ["Ga", 0.3333, 0.6667, 0.2218], ["Ga", 0.3333, 0.1667, 0.2218], ["Ga", 0.5, 0.5, 0.2218], ["Ga", 0.6667, 0.8333, 0.2218], ["Ga", 0.5, 0.0, 0.2218], ["Ga", 0.6667, 0.3333, 0.2218], ["Ga", 0.8333, 0.6667, 0.2218], ["Ga", 0.8333, 0.1667, 0.2218], ["N", 0.1667, 0.6667, 0.2354], ["N", 0.3333, 1.0, 0.2354], ["N", 0.1667, 0.1667, 0.2354], ["N", 0.3333, 0.5, 0.2354], ["N", 0.5, 0.8333, 0.2354], ["N", 0.5, 0.3333, 0.2354], ["N", 0.6667, 0.6667, 0.2354], ["N", 0.8333, 1.0, 0.2354], ["N", 0.6667, 0.1667, 0.2354], ["N", 0.8333, 0.5, 0.2354], ["N", 0.0, 0.8333, 0.2354], ["N", 1.0, 0.3333, 0.2354], ["H", 0.3333, 1.0, 0.2572], ["H", 0.1667, 0.1667, 0.2572], ["H", 0.3333, 0.5, 0.2572], ["H", 0.5, 0.8333, 0.2572], ["H", 0.6667, 0.6667, 0.2572], ["H", 0.6667, 0.1667, 0.2572], ["H", 0.8333, 0.5, 0.2572], ["H", 0.0, 0.8333, 0.2572], ["H", 1.0, 0.3333, 0.2572], ["O", 0.4993, 0.8653, 0.6848], ["O", 0.0544, 0.3857, 0.8261], ["Ta", 0.6852, 0.9818, 0.6643], ["O", 0.0655, 0.8, 0.8065], ["Ta", 0.5559, 0.6715, 0.9367], ["O", 0.6357, 0.7305, 0.7211], ["N", 0.9131, 0.0411, 0.9038], ["Si", 0.5433, 0.2618, 0.7573], ["O", 0.8546, 0.6989, 0.6346], ["O", 0.7137, 0.3525, 0.7581], ["O", 0.3235, 0.0346, 0.9142], ["O", 0.3929, 0.5463, 0.7403], ["O", 0.0309, 0.9974, 0.9601], ["O", 0.4609, 0.457, 0.6361], ["Ta", 0.4818, 0.9983, 0.7184], ["O", 0.9325, 0.5479, 0.8339], ["O", 0.7287, 0.8991, 0.8675], ["N", 0.1494, 0.8464, 0.6397], ["O", 0.1597, 0.3661, 0.9069], ["Si", 0.8516, 0.9201, 0.7573], ["Ta", 0.9055, 0.1844, 0.7139], ["O", 0.6001, 0.2564, 0.9177], ["N", 0.1699, 0.8347, 0.9577], ["O", 0.8371, 0.1371, 0.9603], ["Ta", 0.8967, 0.4916, 0.7453], ["O", 0.7663, 0.6386, 0.8707], ["Si", 0.1799, 0.6914, 0.9477], ["O", 0.5081, 0.5167, 0.9596], ["O", 0.3006, 0.1374, 0.6363], ["Ta", 0.7595, 0.6882, 0.7053], ["O", 0.3948, 0.2126, 0.962], ["O", 0.8355, 0.5172, 0.9165], ["O", 0.2252, 0.1259, 0.8073], ["O", 0.9079, 0.8482, 0.734], ["Ta", 0.1103, 0.8544, 0.7146], ["O", 0.0188, 0.5524, 0.9599], ["Ta", 0.6981, 0.1673, 0.9351], ["O", 0.0468, 0.6796, 0.7323], ["O", 0.7572, 0.3578, 0.9635], ["Ta", 0.2555, 0.5256, 0.8135], ["N", 0.7815, 0.1553, 0.6395], ["O", 0.8529, 0.0366, 0.686], ["O", 0.4529, 0.108, 0.6894], ["Ta", 0.6922, 0.4623, 0.8888], ["O", 0.9771, 0.9251, 0.8496], ["Si", 0.3169, 0.2747, 0.7885], ["O", 0.8534, 0.3205, 0.693], ["O", 0.4989, 0.3972, 0.8983], ["Ta", 0.3261, 0.6847, 0.6793], ["O", 0.1882, 0.6704, 0.914], ["Ta", 0.4023, 0.2243, 0.9229], ["O", 0.6361, 0.5519, 0.6796], ["Ta", 0.9189, 0.3779, 0.8509], ["O", 0.4731, 0.2954, 0.7305], ["O", 0.6994, 0.8168, 0.771], ["O", 0.9777, 0.4673, 0.6369], ["Ta", 0.5098, 0.7203, 0.7571], ["O", 0.2007, 0.1646, 0.9217], ["O", 0.4445, 0.8316, 0.7418], ["Si", 0.1594, 0.1327, 0.6511], ["O", 0.2867, 0.6616, 0.6406], ["O", 0.4142, 0.637, 0.9105], ["Ta", 0.1908, 0.4235, 0.7386], ["O", 0.1941, 0.6642, 0.813], ["O", 0.2974, 0.6676, 0.963], ["O", 0.8594, 0.0615, 0.7458], ["N", 0.0991, 0.25, 0.7125], ["N", 0.6734, 0.8526, 0.64], ["Ta", 0.0597, 0.9601, 0.8142], ["Ta", 0.2303, 0.5437, 0.8927], ["O", 0.616, 0.8141, 0.9625], ["O", 0.5587, 0.0559, 0.9612], ["O", 0.0143, 0.9845, 0.638], ["O", 0.6683, 0.0792, 0.7111], ["O", 0.8361, 0.1801, 0.8612], ["O", 0.894, 0.2805, 0.9191], ["O", 0.9578, 0.5582, 0.781], ["Si", 0.991, 0.8232, 0.6485], ["O", 0.9527, 0.7974, 0.6832], ["Si", 0.8561, 0.5168, 0.9504], ["O", 0.1754, 0.0678, 0.6817], ["Si", 0.041, 0.6415, 0.8098], ["N", 0.2448, 0.2782, 0.7562], ["O", 0.9493, 0.9662, 0.7861], ["Ta", 0.8472, 0.837, 0.8838], ["N", 0.2241, 0.0189, 0.7344], ["O", 0.7162, 0.7299, 0.9156], ["O", 0.3625, 0.3354, 0.686], ["O", 0.3185, 0.3908, 0.8099], ["Si", 0.4708, 0.4774, 0.6697], ["Ta", 0.014, 0.2095, 0.9301], ["O", 0.6631, 0.0407, 0.9049], ["O", 0.1713, 0.4721, 0.7755], ["Ta", 0.1337, 0.96, 0.9322], ["Ta", 0.327, 0.9901, 0.6598], ["O", 0.7274, 0.36, 0.8634], ["O", 0.9719, 0.3697, 0.7394], ["N", 0.2602, 0.8461, 0.6926], ["O", 0.4649, 0.9884, 0.6372], ["O", 0.2945, 0.5598, 0.8551], ["O", 0.4275, 0.6666, 0.7934], ["O", 0.5063, 0.1004, 0.7527], ["O", 0.1396, 0.2573, 0.6394], ["O", 0.6711, 0.344, 0.6381], ["Ta", 0.2781, 0.2067, 0.7199], ["Ta", 0.8188, 0.3314, 0.6544], ["O", 0.4305, 0.5963, 0.6782], ["O", 0.1235, 0.2982, 0.9625], ["O", 0.0089, 0.8498, 0.9046], ["O", 0.4705, 0.2859, 0.7854], ["O", 0.0362, 0.4776, 0.8791], ["Si", 0.7875, 0.0519, 0.8835], ["O", 0.7825, 0.5611, 0.7259], ["O", 0.8245, 0.6304, 0.964], ["O", 0.2047, 0.5565, 0.7071]]}, "definitions": "The barrier for holes is the channel's valence edge less the insulator's, and that for electrons is the insulator's conduction edge less the channel's. By our own rule, the glass's valence edge passes over one filled level for every 20 anions, which in oxides usually puts it 0.2 to 0.7 eV under the highest, and with nitrogen can put it further. Its conduction edge passes over up to as many empty levels that are spread over fewer than ten atoms.", "run_times": ["r²SCAN and HSE06 on the channel's crystal (4 atoms): 11 s on 16 vCPUs (Intel Xeon).", "melt, quench and vibrations of the glass with PET-MAD, 6 runs (107 atoms): 1,890 to 1,976 s each on 4 vCPUs (AMD EPYC).", "r²SCAN relaxation of the glass in the DFT code, 6 runs (107 atoms): 198 to 569 s each on 16 vCPUs (Intel Xeon).", "levels of the glass in the DFT code, once with HSE06 and twice with dielectric-dependent PBE0, 6 runs (107 atoms): 287 to 673 s each on 16 vCPUs (Intel Xeon).", "melt and quench of the insulator on the channel with PET-MAD, 10 runs (283 atoms): 1,094 to 1,608 s each on 16 vCPUs (AMD EPYC).", "r²SCAN relaxation of the stack in the DFT code, 10 runs (373 atoms): 420 to 761 s each on 16 vCPUs (Intel Xeon)."]}